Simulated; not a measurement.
{"formula": "Cu6Sn5", "space_group": "C2/c", "property": "the elastic constants, and the bulk, shear and Young's moduli", "method": {"name": "small strains, starting from the crystal as relaxed in vdW-DF3-opt2", "program": "VASP 6.6.1", "run_in": "vdW-DF3-opt2", "as_run": ["VASP strained the relaxed crystal, in vdW-DF3-opt2."], "in_general": "The cell is strained slightly along each independent direction, its atoms are relaxed, and the elastic constants are read from the stresses, in the ground state's own method and magnetic order. The moduli are Hill's means for a dense polycrystal at 0 K. They say how a perfect crystal gives at first, and nothing of when it yields or breaks. Our DFT code, VASP or ABINIT gives the forces and stresses, and our own scripts fit the constants to them. Outside our DFT code they also relax the atoms, and they correct VASP's stress for its cutoff."}, "notes": ["VASP strained the relaxed crystal, in vdW-DF3-opt2."], "structure": {"cell": {"a": 11.047, "b": 7.321, "c": 9.891, "beta": 98.68}, "sites": [["Cu", "4a", 0, 0, 0], ["Cu", "4e", 0, 0.1602, 0.25], ["Cu", "8f", 0.1016, 0.4721, 0.2037], ["Cu", "8f", 0.1933, 0.0053, 0.8902], ["Sn", "4e", 0, 0.7992, 0.25], ["Sn", "8f", 0.108, 0.3375, 0.4716], ["Sn", "8f", 0.2135, 0.1542, 0.1426]], "relaxed_in": "vdW-DF3-opt2", "starting_structure": "a measured one from the Crystallography Open Database"}, "values": {"bulk_modulus_in_GPa": 85, "shear_modulus_in_GPa": 36, "Young's_modulus_in_GPa": 95}, "notes_on_the_results": {"notes": ["Elastic constants in GPa (atoms relaxed under strains of about 2%, x along a and y in the plane of a and b): C₁₁ = 143, C₁₂ = 60.2, C₁₃ = 56.6, C₂₂ = 137, C₂₃ = 60.7, C₃₃ = 131, C₄₄ = 30.4, C₅₅ = 39.0, C₆₆ = 36.3, C₁₅ = −6.2, C₂₅ = 4.8, C₃₅ = −0.4, C₄₆ = −0.8.", "A polycrystal, by Hill's mean: bulk modulus 85.0 GPa, shear modulus 36.3 GPa, Young's modulus 95.4 GPa, Poisson's ratio 0.31."]}, "run_times": {"this_calculation": ["The learned potential PET-OMat, finite-difference Hessian to precondition DFT's relaxation, 8 runs (22 atoms): 14 to 16 s each on 4 vCPUs (AMD EPYC), summing to 2.0 min.", "VASP, vdW-DF3-opt2 relaxation in a fixed cell for the elastic constants, 8 runs (22 atoms, 384 k-points): from 43 min (3 steps) to 4.2 h (8 steps) on 32 vCPUs, summing to 14 h.", "Together these used 448 vCPU-hours."]}}